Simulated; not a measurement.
{"formula": "BaBr3", "space_group": "P2_1/m", "property": "electric field gradients and quadrupole couplings", "method": {"name": "r²SCAN+rVV10", "program": "dft", "known_error": "In our tests on 74 crystals, 83 quadrupole couplings of various elements lay typically 10% from the measured ones, and within 25% four times in five, though small ones can be far off."}, "notes": ["The gradients are for atoms at rest. Vzz is the tensor's principal value of largest size. A coupling is the size of eQVzz/h, for the isotope's tabulated quadrupole moment Q (Stone, IAEA, INDC(NDS)-0833, 2021). A site's number counts its element's sites in the structure's order."], "caution": "Some of these results are doubtful; see the notes after them.", "structure": {"cell": {"a": 5.768, "b": 5.365, "c": 8.571, "beta": 99.39}, "sites": [["Ba", "2e", 0.2016, 0.25, 0.2887], ["Br", "2e", 0.0972, 0.25, 0.8715], ["Br", "2e", 0.5905, 0.25, 0.8716], ["Br", "2e", 0.7419, 0.25, 0.4573]], "relaxed_in": "r²SCAN+rVV10", "starting_structure": "a calculated one from the Alexandria database"}, "values": {"sites": {"Ba": {"Vzz_1e21_V_per_m2": 4.72, "asymmetry": 0.03, "isotope": "137Ba", "quadrupole_coupling_size_MHz": 27.0, "highest_NQR_line_MHz": 13.5}, "Br1": {"Vzz_1e21_V_per_m2": 47.8, "asymmetry": 0.02, "Vzz_axis": "along a (towards a neighbouring Br)", "isotope": "79Br", "quadrupole_coupling_size_MHz": 356, "highest_NQR_line_MHz": 178}, "Br2": {"Vzz_1e21_V_per_m2": 52.1, "asymmetry": 0.14, "Vzz_axis": "along a (towards a neighbouring Br)", "isotope": "79Br", "quadrupole_coupling_size_MHz": 389, "highest_NQR_line_MHz": 195}, "Br3": {"Vzz_1e21_V_per_m2": -1.69, "asymmetry": 0.85, "Vzz_axis": "at 64° to its shortest bond (to Ba)", "isotope": "79Br", "quadrupole_coupling_size_MHz": 12.6, "highest_NQR_line_MHz": 7.03}}}, "ground_state": {"method": "r²SCAN+rVV10", "program": "dft", "energy_above_hull_meV_per_atom": 38, "magnetic_order": "none"}, "notes_on_the_results": {"notes": ["By Löwdin's projections, Br1's p orbital along the axis of Vzz holds 1.47 electrons, and the two across it 1.87 each on average; Br2's p orbital along the axis of Vzz holds 1.45 electrons, and the two across it 1.88 each on average; Br3's p orbital along the axis of Vzz holds 1.83 electrons, and the two across it 1.81 each on average. These counts move charge from anions to cations, so they compare only between sites with like neighbours, and to about 0.03 electron. In our tests such counts followed large changes of a gradient, but not always those of about 10%.", "At Ba, a coarser mesh of k-points may change the gradient by up to a quarter, or by 0.04 × 10²¹ V/m² where it is small.", "Where the asymmetry is near 1, Vzz's sign and axis say little.", "The remaining notes are on the crystal's structure and ground state.", "The crystal's relaxation moved far from the starting structure.", "The crystal's strongest bonds, judged by their lengths, formed layers before its relaxation, and now form a three-dimensional network.", "An estimate puts this formula's other structure higher. It rests on a stored DFT result in the DFT code's r²SCAN, shifted by a fit to the scale of the DFT code's r²SCAN+rVV10. Only the shift depends on a structure that a learned potential relaxed.", "In our runs, under 1% of the halogen-rich crystals that began from a measured structure were metals without moments. So the real crystal may distort, split its valences or take moments, and have a gap, though HSE06 seldom opened one in such a metal's own structure."]}, "run_times": {"this_property": ["r²SCAN+rVV10 single point with electric field gradients, 2 runs (8 atoms): 7 s (756 k-points) and 14 s (1,540 k-points) on 16 vCPUs (AMD EPYC).", "r²SCAN+rVV10 single point (8 atoms, 350 k-points): 15 s on 16 vCPUs (Intel Xeon).", "Together these used 9.6 vCPU-minutes."]}}